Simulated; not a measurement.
{"formula": "C7H7Cl2NO2S", "space_group": "P-1", "property": "orbital make-up of the electronic states", "method": {"name": "r²SCAN+rVV10, with Löwdin's projections of the states", "program": "our DFT code", "known_error": "In our tests on 61 crystals, our DFT code and VASP agreed within 0.05 eV on a centre and 1 point on a share nine times in ten, but another choice of orbitals often changes a share by 10 to 60% of itself, and typically moves a centre by 0.1 eV, or by 0.3 for an early metal's d and 0.7 for a metal's p."}, "notes": ["Our DFT code projects the states on free atoms' orbitals, made orthogonal by Löwdin's method, and our own script averages over energy, so counts and shares are approximate.", "A shell's centre is the mean energy of the middle 80% of its filled states, over all its element's atoms, and its marks are the means around their 10% and 90% points. Its count includes its share of the bonds, so a formally empty shell has one too.", "Energies are from the valence-band top, and states are counted down to −12 eV. A shell may have gaps between its marks, so its centre is a mean and needn't be a level. Weight in a distant band can pull a mark far out, and the centre too.", "The shares of the highest filled and the lowest empty state are means over any states that are degenerate with them. Those within 0.3 eV can differ, since a flatter band nearby can outweigh that state.", "The rest of the states lies in shells that aren't named, such as most elements' outer s, or in no orbital, as between the atoms.", "The remaining notes are on the crystal's structure and ground state.", "In a crystal of molecules, the gap in r²SCAN+rVV10 was typically 35 to 45% narrower than by G₀W₀ in our tests."], "caution": "Some of these results are doubtful; see the notes after them.", "values": {"filled_shells": {"C 2p": {"electrons_per_atom": 2.8, "centre_eV": -5.13, "lower_mark_eV": -9.4, "upper_mark_eV": -1.0}, "H 1s": {"electrons_per_atom": 0.6, "centre_eV": -6.21, "lower_mark_eV": -10.0, "upper_mark_eV": -3.6}, "O 2p": {"electrons_per_atom": 4.8, "centre_eV": -3.89, "lower_mark_eV": -7.5, "upper_mark_eV": -2.3}, "N 2p": {"electrons_per_atom": 3.9, "centre_eV": -5.69, "lower_mark_eV": -10.8, "upper_mark_eV": -1.0}, "S 3p": {"electrons_per_atom": 1.4, "centre_eV": -7.44, "lower_mark_eV": -9.9, "upper_mark_eV": -5.1}, "Cl 3p": {"electrons_per_atom": 5.1, "centre_eV": -3.36, "lower_mark_eV": -6.7, "upper_mark_eV": -1.5}}, "shares_within_0.3_eV_of_the_valence_band_top_percent": {"C 2p": 60, "N 2p": 19, "Cl 3p": 17, "O 2p": 1, "S 3p": 1, "the rest": 2}, "shares_within_0.3_eV_of_the_conduction_band_bottom_percent": {"C 2p": 87, "Cl 3p": 2, "H 1s": 1, "the rest": 10}, "shares_of_the_highest_filled_state_percent": {"C 2p": 62, "N 2p": 20, "Cl 3p": 14, "O 2p": 1, "S 3p": 1, "the rest": 2}, "shares_of_the_lowest_empty_state_percent": {"C 2p": 88, "Cl 3p": 1, "H 1s": 1, "the rest": 10}}, "structure": {"cell": {"a": 5.089, "b": 8.243, "c": 10.827, "alpha": 79.57, "beta": 90.3, "gamma": 82.92}, "sites": [["C", "2i", 0.05, 0.269, 0.3448], ["C", "2i", 0.0617, 0.2836, 0.0875], ["C", "2i", 0.1002, 0.8186, 0.8412], ["C", "2i", 0.1049, 0.8252, 0.7115], ["C", "2i", 0.2163, 0.3686, 0.2727], ["C", "2i", 0.2211, 0.3764, 0.1432], ["C", "2i", 0.2469, 0.7814, 0.2674], ["H", "2i", 0.0465, 0.2622, 0.4455], ["H", "2i", 0.0705, 0.2878, -0.0128], ["H", "2i", 0.0998, 0.7531, 0.2036], ["H", "2i", 0.1609, 0.7905, 0.3581], ["H", "2i", 0.3271, 0.8955, 0.227], ["H", "2i", 0.3516, 0.4505, 0.0857], ["H", "2i", 0.3661, 0.4244, 0.4351], ["O", "2i", 0.3216, 0.3635, 0.6067], ["O", "2i", 0.371, 0.3891, 0.8304], ["N", "2i", 0.3828, 0.4481, 0.3396], ["S", "2i", 0.4883, 0.3811, 0.7111], ["Cl", "2i", 0.2836, 0.9403, 0.913], ["Cl", "2i", 0.2982, 0.9522, 0.6175]], "relaxed_in": "r²SCAN+rVV10", "starting_structure": "a measured one from the Crystallography Open Database"}, "ground_state": {"method": "r²SCAN+rVV10", "program": "our DFT code", "energy_above_hull_meV_per_atom": 289, "magnetic_order": "none"}, "notes_on_the_results": {"notes": ["What a shell has below the lowest energy that is counted, as in the 2s bands of N, O and F, is left out, so its count can be short. That limit may run through a band here, so the marks and centres of H 1s and N 2p may depend on it.", "The remaining notes are on the crystal's structure and ground state.", "Its volume ends 7% smaller than in the measured structure from which it began. The calculation leaves out thermal and zero-point expansion."]}, "run_times": {"this_property": ["Our DFT code, r²SCAN+rVV10 single point with density of states (40 atoms, 45 k-points, 462-point k-mesh for the density of states): 2.1 min on 16 vCPUs (Intel Xeon)."]}}